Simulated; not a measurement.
{"formula": "Sc8MgC4", "space_group": "C2/m", "property": "magnetic ground state among collinear orders", "method": {"name": "r²SCAN", "program": "dft", "known_error": "On metals with no moment on V to Ni or in an f shell in our tests, it told rightly whether a magnet has a net moment or is an antiferromagnet in 4 of 7, gave moments to 7 of 18 that have no magnetic order, and made weak magnets' moments several times too large. Its competing phases and elements may have used any of our builds. Put on one zero, their energies agreed within 0.13 meV per atom in nine of ten, but about one magnetic run in fifty ended in another state."}, "notes": ["The moments are spins alone, and a site's is that within a sphere whose radius is about 0.4 of its atom's shortest bond.", "A label such as Sc1 counts that element's sites, in the structure's order.", "The polarisation is averaged over about 0.1 eV."], "caution": "Some of these results are doubtful; see the notes after them.", "values": {"magnetic_order": "ferromagnetic", "kind_of_order_is_decided_in_this_method": false, "net_moment_μB_per_formula_unit": 1.38, "magnetisation_T": 0.07, "site_moments_μB": {"Sc1": 0.05, "Sc2": 0.07, "Sc3": 0.07, "Sc4": 0.08, "Mg": -0.04}, "spin_polarisation_at_fermi_level_percent": 14, "list_of_orders": [{"order": "parallel spins", "energy_meV_per_magnetic_atom": 0}, {"order": "no moments", "energy_meV_per_magnetic_atom": 4.2}]}, "structure": {"cell": {"a": 16.43, "b": 3.357, "c": 11.294, "beta": 132.27}, "sites": [["Sc", "4i", 0.0417, 0, 0.7269], ["Sc", "4i", 0.2953, 0, 0.9369], ["Sc", "4i", 0.3368, 0, 0.6544], ["Sc", "4i", 0.3605, 0, 0.4026], ["Mg", "2a", 0, 0, 0], ["C", "4i", 0.1483, 0, 0.4667], ["C", "4i", 0.3341, 0, 0.1744]], "relaxed_in": "r²SCAN", "starting_structure": "a calculated one from the Alexandria database"}, "ground_state": {"method": "r²SCAN", "program": "dft", "energy_above_hull_meV_per_atom": 35}, "notes_on_the_results": {"notes": ["By their coarse meshes of k-points, the list's energies can be several meV off.", "The magnetic order is undecided, since the lowest states are too close to rank with confidence. One of them has no moments, and the values are for another. DFT often gives a metal weak moments that the real one lacks, so this one's may not be real.", "This is the lowest state found from ten collinear starts. The list's distances and energies, per Sc, are from rougher runs with fewer k-points, on the structure relaxed from parallel spins. With the two compared states relaxed and with the full k-points, the best other state lies 3.5 meV per Sc higher."]}}